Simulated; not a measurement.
{"material": "amorphous SiO₂/largely crystalline HfO₂ with an oxide layer of 50% Be and 50% Nb", "family": "dipole layers between amorphous silica and largely crystalline hafnia", "design": {"dopant": "Nb", "codopant": "Be", "share": 50}, "added_cations_1e14_per_cm2": {"Be": 3.63, "Nb": 3.63}, "method": "Learned potentials made this structure. NEP89 quenched the two films, and PET-MAD relaxed them, and then, with every mass set to 25 u, melted the middle of the stack at 5000 K, held it at 3200 K for 4.5 ps, cooled it to 1400 K in 9 ps and then to 100 K, and relaxed it. r²SCAN at 500 eV (PAW, Γ point, dipole correction) then relaxed it for up to 12 steps, towards 0.12 eV/Å. Atoms tagged 0 stayed where the potentials put them, and those tagged 2 moved as one body. The undoped stacks' and crystalline oxides' values were calculated beforehand in the DFT code, with the same PAW files. A threshold shift is the vacuum step of a blank, which is the same stack with a layer of HfO₂, less this stack's.", "check_against_measurements": "This method missed its check: for six elements, differences between mean shifts were 0.32 V off, where 0.25 was allowed and predicting no change gives 0.44. That supports a large change's direction, and not its size. The other quantities are unchecked. No measured shift was compared for Be. No measured shift was compared for Nb.", "limits": "There is no silicon channel, gate metal or fixed charge, and the layer was put at the interface by hand. The potentials have no explicit long-range electrostatics. PET-MAD's energies favour large dipoles more than r²SCAN's do, so it probably exaggerates differences between layers. The slab's free faces can set its gap. The melt's height is fixed by an assumed volume for each oxide, which the added thickness mostly repeats.", "note": "This is one small glass. Its step scatters from glass to glass by 0.6 to 1.2 V, depending on the layer, so only the mean of many is a prediction. A state's shares are as the DFT code divides it among the atoms, and another division would give other shares.", "zero_of_the_shifts": "The blank only adds HfO₂ to HfO₂, which should shift nothing, yet its vacuum step lies 0.26 ± 0.05 V from that of the stack with no layer, for an unknown cause. So the zero of these shifts is unsure by about that much, and those from the blank were mostly more negative than the measured ones. This layer's mean shift is negative from the blank and positive from the stack with no layer, so the calculation doesn't show which way it moves a threshold.", "threshold_shift_of_all_cells_V": {"mean": -0.103, "standard_error": 0.074, "cells": 126, "mean_from_the_stack_with_no_layer": 0.166}, "r2SCAN": {"vacuum_step_hafnia_less_silica_eV": -1.357, "slab_gap_eV": 2.331, "highest_filled_state_shares": {"O": 0.94, "Si": 0.04, "Hf": 0.0, "Be": 0.02, "Nb": 0.0}, "lowest_empty_state_shares": {"O": 0.31, "Si": 0.0, "Hf": 0.05, "Be": 0.0, "Nb": 0.63}, "threshold_shift_V": -0.323, "largest_force_left_eV_per_angstrom": 0.097, "dopants": {"Be": {"effective_coordination_number": 3.06, "oxygen_bond_angstrom": 1.55, "share_of_its_oxygens_on_Si": 1.0, "share_of_its_oxygens_on_Hf": 0.0}, "Nb": {"effective_coordination_number": 4.73, "oxygen_bond_angstrom": 1.931, "share_of_its_oxygens_on_Si": 0.24, "share_of_its_oxygens_on_Hf": 0.65}}, "Si_O_Si_bridges": 37, "oxygens_on_one_Si": 20, "O_O_bonds": 0}, "structure_from_the_learned_potentials": {"cell_angstrom": [10.5, 10.5, 29.0], "elements": "O O Si O O Si O Si Si O O O Si O O O O O O O O O O Si O O O O O Si Si O Si Si O O O O Si O O O O Si Si O Si Si Si O O Si Si O Si O O O Si O O O Si O Si O O Si O O O Si O O Hf O O O Hf O Hf O O O O O O Hf O O Hf O O O O O Hf O Hf O Hf O Hf O Hf Hf O Hf Hf Hf O Hf O O Hf O O Hf O Hf O Hf O O O O O O O O Hf Hf O Hf O O O O Hf O Hf O O O Be O O O O Nb Nb O O Nb Be O O Be O Be O O O O Nb O", "tags": "1011100100000111101111000110011001011110001000101000001011010010000110101212212112111221121111211222112222122221212121221122122111121112222112121111111111111111111111", "positions_angstrom": [[5.276, 7.483, 10.905], [4.267, 9.809, 8.911], [1.222, 10.081, 13.246], [9.788, 3.129, 13.845], [3.603, 4.198, 16.121], [1.011, 0.326, 6.864], [6.202, 9.382, 6.99], [10.408, 1.817, 14.502], [4.406, 6.244, 7.332], [1.91, 1.123, 5.762], [3.037, 5.492, 7.723], [6.726, 3.792, 5.303], [10.164, 8.204, 6.751], [0.658, 2.667, 11.533], [10.439, 0.517, 13.554], [2.239, 8.317, 9.831], [8.84, 3.85, 11.372], [7.624, 4.59, 7.721], [2.758, 0.302, 10.6], [5.142, 10.219, 15.109], [1.498, 2.243, 14.871], [2.531, 0.561, 13.123], [8.337, 10.475, 7.981], [10.288, 6.881, 9.292], [7.386, 8.302, 9.029], [1.906, 3.951, 9.476], [6.661, 9.791, 11.076], [5.408, 3.419, 7.584], [9.9, 5.67, 8.286], [6.35, 9.811, 16.073], [4.274, 7.449, 12.32], [10.489, 1.35, 7.569], [3.357, 1.663, 6.289], [1.942, 3.432, 11.036], [8.288, 2.269, 6.649], [3.324, 2.608, 11.361], [2.192, 4.703, 12.005], [4.661, 6.279, 13.357], [6.286, 8.549, 10.26], [9.252, 4.658, 5.799], [2.946, 2.609, 7.57], [0.332, 9.541, 6.138], [2.637, 7.136, 12.056], [2.288, 4.052, 7.898], [7.985, 3.82, 6.331], [8.599, 2.178, 9.285], [7.851, 2.905, 10.583], [4.647, 9.438, 7.37], [2.68, 9.759, 9.411], [0.233, 6.815, 6.116], [1.908, 10.267, 8.088], [6.268, 4.406, 8.574], [8.918, 1.454, 7.887], [4.84, 5.424, 5.966], [3.389, 1.085, 11.853], [10.433, 8.205, 8.365], [0.055, 6.021, 18.342], [6.582, 3.822, 10.001], [7.622, 9.087, 7.644], [0.253, 6.885, 10.741], [4.16, 0.255, 6.517], [5.475, 5.844, 8.541], [8.717, 0.839, 16.969], [4.175, 7.852, 7.123], [10.364, 5.351, 6.754], [8.543, 8.26, 6.591], [1.026, 4.237, 6.897], [1.784, 5.948, 12.868], [5.578, 5.997, 18.116], [4.233, 2.712, 5.373], [7.197, 1.794, 11.498], [5.255, 3.833, 5.988], [8.101, 0.876, 20.016], [6.725, 0.796, 23.637], [4.387, 0.871, 18.338], [6.728, 4.295, 23.647], [1.474, 0.794, 23.638], [8.833, 4.886, 16.286], [2.77, 9.536, 23.268], [10.28, 7.268, 16.037], [7.062, 6.208, 19.515], [9.496, 2.544, 21.878], [3.157, 2.605, 18.034], [8.14, 4.402, 19.26], [2.911, 4.238, 19.905], [9.167, 7.796, 23.69], [6.774, 6.042, 21.685], [4.388, 4.274, 18.497], [5.698, 4.321, 20.061], [6.77, 9.545, 21.68], [1.653, 5.921, 19.606], [0.532, 0.728, 20.018], [8.249, 7.974, 19.741], [8.841, 9.924, 17.879], [6.774, 2.552, 21.683], [2.836, 7.659, 19.906], [9.724, 4.136, 17.974], [1.522, 6.04, 21.685], [2.772, 2.539, 23.271], [6.726, 7.797, 23.639], [7.198, 9.745, 19.577], [2.946, 0.637, 16.532], [8.022, 9.542, 23.264], [4.242, 9.538, 21.878], [0.108, 0.793, 22.164], [8.023, 2.542, 23.268], [3.476, 9.45, 18.286], [8.023, 6.042, 23.27], [2.771, 6.037, 23.273], [0.107, 7.792, 22.164], [3.916, 7.79, 23.695], [4.224, 7.569, 18.482], [3.92, 4.288, 23.697], [8.454, 6.329, 14.33], [5.356, 7.79, 22.168], [0.356, 7.987, 19.948], [4.245, 6.04, 21.885], [7.132, 2.554, 19.538], [1.474, 7.789, 23.64], [0.111, 4.293, 22.168], [0.344, 4.148, 19.992], [1.803, 9.584, 19.647], [9.167, 0.79, 23.689], [9.494, 9.544, 21.872], [3.051, 5.919, 18.075], [3.915, 0.784, 23.691], [1.525, 2.549, 21.684], [4.363, 8.842, 13.011], [8.034, 6.806, 17.705], [3.0, 0.834, 19.799], [4.037, 6.043, 15.244], [5.361, 4.292, 22.172], [5.642, 2.561, 18.139], [1.695, 2.447, 19.648], [0.796, 4.515, 16.21], [4.247, 2.542, 21.884], [1.52, 9.54, 21.681], [9.17, 4.291, 23.691], [5.356, 0.79, 22.165], [5.599, 0.695, 19.979], [9.731, 7.945, 18.197], [1.478, 4.292, 23.646], [1.61, 9.322, 14.708], [9.495, 6.042, 21.881], [9.915, 3.252, 12.245], [0.723, 2.701, 17.852], [5.655, 7.838, 19.942], [9.912, 1.25, 15.958], [5.947, 9.877, 17.716], [2.04, 3.11, 16.384], [10.232, 5.787, 15.013], [0.927, 9.081, 12.093], [2.2, 5.942, 14.452], [2.448, 9.396, 16.352], [4.744, 10.15, 13.622], [4.897, 0.745, 12.411], [5.956, 5.445, 15.547], [6.288, 0.687, 11.662], [1.048, 9.118, 17.654], [1.458, 8.016, 11.139], [8.491, 2.228, 17.853], [0.194, 6.062, 13.155], [6.837, 8.272, 15.775], [7.484, 0.468, 15.968], [7.448, 6.427, 15.862], [3.715, 7.813, 16.295]]}, "structure_after_r2SCAN": {"cell_angstrom": [10.5, 10.5, 29.0], "elements": "O O Si O O Si O Si Si O O O Si O O O O O O O O O O Si O O O O O Si Si O Si Si O O O O Si O O O O Si Si O Si Si Si O O Si Si O Si O O O Si O O O Si O Si O O Si O O O Si O O Hf O O O Hf O Hf O O O O O O Hf O O Hf O O O O O Hf O Hf O Hf O Hf O Hf Hf O Hf Hf Hf O Hf O O Hf O O Hf O Hf O Hf O O O O O O O O Hf Hf O Hf O O O O Hf O Hf O O O Be O O O O Nb Nb O O Nb Be O O Be O Be O O O O Nb O", "tags": "1011100100000111101111000110011001011110001000101000001011010010000110101212212112111221121111211222112222122221212121221122122111121112222112121111111111111111111111", "positions_angstrom": [[5.292, 7.605, 10.932], [4.267, 9.809, 8.911], [1.258, 10.25, 13.188], [9.779, 3.335, 13.803], [3.723, 4.359, 15.972], [1.011, 0.326, 6.864], [6.202, 9.382, 6.99], [10.531, 2.065, 14.383], [4.406, 6.244, 7.332], [1.91, 1.123, 5.762], [3.037, 5.492, 7.723], [6.726, 3.792, 5.303], [10.164, 8.204, 6.751], [0.748, 2.942, 11.64], [10.518, 0.738, 13.47], [2.238, 8.394, 9.868], [8.894, 4.004, 11.249], [7.624, 4.59, 7.721], [2.808, 0.42, 10.543], [5.273, 10.484, 15.079], [1.619, 2.545, 14.66], [2.6, 0.68, 13.044], [8.337, 10.475, 7.981], [10.288, 6.881, 9.292], [7.386, 8.302, 9.029], [1.923, 4.01, 9.476], [6.648, 9.955, 10.928], [5.408, 3.419, 7.584], [9.9, 5.67, 8.286], [6.545, 10.088, 15.985], [4.302, 7.617, 12.335], [10.489, 1.35, 7.569], [3.357, 1.663, 6.289], [2.05, 3.6, 11.056], [8.288, 2.269, 6.649], [3.402, 2.72, 11.309], [2.455, 4.89, 11.96], [4.667, 6.431, 13.357], [6.31, 8.63, 10.247], [9.252, 4.658, 5.799], [2.946, 2.609, 7.57], [0.332, 9.541, 6.138], [2.655, 7.34, 12.102], [2.288, 4.052, 7.898], [7.985, 3.82, 6.331], [8.599, 2.178, 9.285], [7.909, 2.968, 10.577], [4.647, 9.438, 7.37], [2.694, 9.813, 9.413], [0.233, 6.815, 6.116], [1.908, 10.267, 8.088], [6.268, 4.406, 8.574], [8.918, 1.454, 7.887], [4.84, 5.424, 5.966], [3.464, 1.2, 11.785], [10.433, 8.205, 8.365], [0.32, 6.304, 18.251], [6.582, 3.804, 9.994], [7.622, 9.087, 7.644], [0.262, 6.946, 10.737], [4.16, 0.255, 6.517], [5.475, 5.844, 8.541], [8.93, 1.11, 16.869], [4.175, 7.852, 7.123], [10.364, 5.351, 6.754], [8.543, 8.26, 6.591], [1.026, 4.237, 6.897], [1.902, 6.062, 12.859], [5.84, 6.3, 18.059], [4.233, 2.712, 5.373], [7.344, 1.888, 11.588], [5.255, 3.833, 5.988], [8.368, 1.167, 19.911], [7.022, 1.096, 23.528], [4.661, 1.17, 18.27], [7.025, 4.595, 23.538], [1.771, 1.094, 23.528], [9.023, 5.18, 16.247], [3.066, 9.836, 23.159], [10.498, 7.517, 15.954], [7.348, 6.509, 19.413], [9.792, 2.844, 21.768], [3.438, 2.879, 17.972], [8.413, 4.703, 19.158], [3.194, 4.57, 19.792], [9.463, 8.096, 23.58], [7.07, 6.342, 21.576], [4.66, 4.566, 18.398], [5.97, 4.594, 19.956], [7.067, 9.846, 21.57], [1.946, 6.242, 19.471], [0.817, 1.019, 19.916], [8.555, 8.249, 19.669], [9.055, 10.203, 17.775], [7.071, 2.852, 21.574], [3.142, 7.965, 19.757], [10.018, 4.372, 17.892], [1.819, 6.34, 21.576], [3.069, 2.84, 23.162], [7.023, 8.097, 23.529], [7.492, 10.016, 19.476], [2.982, 1.039, 16.396], [8.318, 9.842, 23.154], [4.539, 9.838, 21.768], [0.405, 1.094, 22.054], [8.319, 2.842, 23.158], [3.691, 9.796, 18.121], [8.319, 6.342, 23.161], [3.067, 6.337, 23.163], [0.404, 8.092, 22.055], [4.212, 8.09, 23.586], [4.515, 7.912, 18.341], [4.217, 4.588, 23.588], [8.638, 6.592, 14.267], [5.653, 8.09, 22.058], [0.657, 8.266, 19.841], [4.541, 6.34, 21.775], [7.401, 2.85, 19.427], [1.77, 8.089, 23.531], [0.408, 4.593, 22.058], [0.634, 4.428, 19.862], [2.057, 9.893, 19.534], [9.463, 1.09, 23.579], [9.79, 9.844, 21.763], [3.341, 6.224, 17.896], [4.211, 1.084, 23.581], [1.821, 2.85, 21.575], [4.458, 9.001, 13.042], [8.25, 7.152, 17.6], [3.292, 1.114, 19.735], [4.113, 6.261, 15.255], [5.658, 4.592, 22.062], [5.916, 2.859, 18.024], [1.993, 2.738, 19.55], [0.944, 4.648, 16.171], [4.544, 2.842, 21.775], [1.817, 9.841, 21.572], [9.467, 4.591, 23.582], [5.653, 1.09, 22.056], [5.884, 1.003, 19.863], [9.992, 8.206, 18.085], [1.774, 4.592, 23.536], [1.695, 9.551, 14.668], [9.791, 6.343, 21.772], [9.948, 3.53, 12.226], [0.982, 2.877, 17.783], [5.944, 8.174, 19.824], [10.142, 1.487, 15.872], [6.164, 10.103, 17.629], [2.249, 3.189, 16.267], [10.439, 5.979, 15.004], [0.897, 9.213, 12.084], [2.233, 6.173, 14.468], [2.628, 9.72, 16.243], [4.854, 10.334, 13.589], [4.974, 0.882, 12.348], [6.071, 5.802, 15.515], [6.368, 0.816, 11.611], [1.266, 9.407, 17.553], [1.431, 8.124, 11.152], [8.733, 2.51, 17.742], [0.301, 6.001, 13.089], [7.057, 8.579, 15.638], [7.661, 0.767, 15.895], [7.629, 6.719, 15.773], [3.858, 8.123, 16.185]]}, "run_times": ["melt and quench of 2 cells with the learned potential PET-MAD, 64 runs (166 atoms): 3,505 to 8,430 s each on 4 vCPUs (AMD EPYC).", "r²SCAN relaxation, 128 runs (166 atoms): 115 to 928 s each on 16 vCPUs (AMD EPYC, Intel Xeon).", "HSE06 single point, 4 runs (166 atoms): 408 to 660 s each on 16 vCPUs (AMD EPYC, Intel Xeon)."]}